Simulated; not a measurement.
{"formula": "Hg3HfTe2F6", "space_group": "P-3m1", "property": "orbital make-up of the electronic states", "method": {"name": "r²SCAN+rVV10, with Löwdin's projections of the states", "program": "our DFT code", "known_error": "In our tests on 61 crystals, our DFT code and VASP agreed within 0.05 eV on a centre and 1 point on a share nine times in ten, but another choice of orbitals often changes a share by 10 to 60% of itself, and typically moves a centre by 0.1 eV, or by 0.3 for an early metal's d and 0.7 for a metal's p."}, "notes": ["Our DFT code projects the states on free atoms' orbitals, made orthogonal by Löwdin's method, and our own script averages over energy, so counts and shares are approximate.", "A shell's centre is the mean energy of the middle 80% of its filled states, over all its element's atoms, and its marks are the means around their 10% and 90% points. Its count includes its share of the bonds, so a formally empty shell has one too.", "What a shell has below the lowest energy that is counted, as in the 2s bands of N, O and F, is left out, so its count can be short.", "Energies are from the valence-band top, and states are counted down to −12 eV, or −17 for Hg 5d and Te 5s. A shell may have gaps between its marks, so its centre is a mean and needn't be a level. Weight in a distant band can pull a mark far out, and the centre too.", "The shares of the highest filled and the lowest empty state are means over any states that are degenerate with them. Those within 0.3 eV can differ, since a flatter band nearby can outweigh that state.", "These states are calculated without spin–orbit coupling, which would split Hf 5d, Hg 5d and Te 5p.", "The remaining notes are on the crystal's structure and ground state.", "The gap of a halide in r²SCAN+rVV10 is typically 25 to 35% too narrow, by our tests."], "caution": "Some of these results are doubtful; see the notes after them.", "structure": {"cell": {"a": 7.949, "c": 4.666}, "sites": [["Hg", "3e", 0.5, 0, 0], ["Hf", "1b", 0, 0, 0.5], ["Te", "2d", "1/3", "2/3", 0.2883], ["F", "6i", 0.121, 0.879, 0.2619]], "relaxed_in": "r²SCAN+rVV10", "starting_structure": "a calculated one, made by putting other elements into a structure from the Materials Project or the Crystallography Open Database and relaxing it with the learned potential PET-OMat"}, "values": {"filled_shells": {"Hg 5d": {"electrons_per_atom": 9.9, "centre_eV": -5.4, "lower_mark_eV": -6.1, "upper_mark_eV": -4.8}, "Hf 5d": {"electrons_per_atom": 1.5, "centre_eV": -3.48, "lower_mark_eV": -4.2, "upper_mark_eV": -2.4}, "Te 5s": {"electrons_per_atom": 1.9, "centre_eV": -10.17, "lower_mark_eV": -11.0, "upper_mark_eV": -4.9}, "Te 5p": {"electrons_per_atom": 4.3, "centre_eV": -1.44, "lower_mark_eV": -5.2, "upper_mark_eV": -0.2}, "F 2p": {"electrons_per_atom": 5.6, "centre_eV": -2.5, "lower_mark_eV": -3.9, "upper_mark_eV": -1.4}}, "shares_within_0.3_eV_of_the_valence_band_top_percent": {"Te 5p": 77, "F 2p": 15, "Hg 5d": 2, "the rest": 5}, "shares_within_0.3_eV_of_the_conduction_band_bottom_percent": {"Te 5p": 38, "Te 5s": 5, "Hg 5d": 3, "F 2p": 1, "the rest": 52}, "shares_of_the_highest_filled_state_percent": {"Te 5p": 85, "F 2p": 7, "Hg 5d": 4, "Te 5s": 1, "the rest": 4}, "shares_of_the_lowest_empty_state_percent": {"Te 5p": 42, "Te 5s": 10, "Hg 5d": 7, "the rest": 41}}, "ground_state": {"method": "r²SCAN+rVV10", "program": "our DFT code", "energy_above_hull_meV_per_atom": 30, "magnetic_order": "none"}, "notes_on_the_results": {"notes": ["The rest of the states lies in shells that aren't named, such as most elements' outer s, or in no orbital, as between the atoms. At the conduction-band bottom it is so large that the named shells are a poor description. Most metals' empty p shells aren't projected on, so their neighbours' counts and shares take in part of that weight.", "The remaining notes are on the crystal's structure and ground state.", "The crystal's relaxation moved far from the starting structure."]}, "run_times": {"this_property": ["Our DFT code, r²SCAN+rVV10 single point with density of states (12 atoms, 96 k-points, 768-point k-mesh for the density of states): 36 s on 16 vCPUs (Intel Xeon)."]}}